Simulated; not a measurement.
{"formula": "EuV2O6", "space_group": "C2/m", "property": "Mössbauer parameters", "of": {"nucleus": "151Eu"}, "method": {"name": "r²SCAN", "program": "dft", "known_error": "In our tests its isomer shifts missed 26 measured ones by 1.3 mm/s on average, of a range of 14."}, "notes": ["The parameters are for atoms at rest. Velocities are for the γ ray of 21.54 keV. The coupling is eQVzz, for the ground level's tabulated quadrupole moment Q of +903 mb (Stone, IAEA, INDC(NDS)-0833, 2021).", "The isomer shift is against EuF₃, from the density at the nucleus by a straight line that is fitted to the measured shifts of 26 sites. It spreads the shifts of Eu(II) about half as widely again as they are measured. For Eu(III) it has held only in oxides and a fluoride. Beside Cl and Br, r²SCAN left that ion partly divalent, and its shift 4 mm/s too low. We haven't compared this nucleus's calculated couplings with measured ones.", "Spin–orbit coupling is left out, which can move the gradients at and beside Eu. In our tests it moved some heavy elements' by next to nothing, and Bi's in Bi₂Se₃ by over half.", "The gradients are those of the magnetic state, whose order, uneven filling of the orbitals or slight distortion can give a site a gradient or an asymmetry that the structure's symmetry forbids.", "In a metal, Eu that is really trivalent or of intermediate valence can come out too nearly divalent, with a shift that is several mm/s too low.", "The remaining notes are on the crystal's structure and ground state.", "r²SCAN can make the volume of a compound of divalent Eu 5% too small. It also binds trivalent Eu too weakly, by about 0.6 eV for each Eu atom beyond its usual error, in our test against measurement.", "r²SCAN can choose the wrong magnetic order in a metal."], "caution": "The crystal's structure or ground state is in some doubt; see the notes after the results.", "structure": {"cell": {"a": 10.431, "b": 3.718, "c": 7.048, "beta": 104.35}, "sites": [["Eu", "2a", 0, 0, 0], ["V", "4i", 0.2388, 0, 0.6668], ["O", "4i", 0.0972, 0, 0.7248], ["O", "4i", 0.2361, 0, 0.3898], ["O", "4i", 0.3655, 0, 0.8769]], "relaxed_in": "r²SCAN", "starting_structure": "a guess, made by putting other elements into another crystal's structure, and relaxing or resizing it with learned potentials"}, "values": {"sites": {"Eu": {"isomer_shift_mm_per_s": -5.5, "quadrupole_coupling_mm_per_s": null}}}, "ground_state": {"method": "r²SCAN", "program": "dft", "energy_above_hull_meV_per_atom": 23, "magnetic_order": "ferromagnetic"}, "notes_on_the_results": {"notes": ["At Eu the calculation gives a quadrupole coupling eQVzz of +14.54 mm/s, from Vzz = +11.6 at 53° to its shortest bond (to O) and η = 0.67, with Vzz in 10²¹ V/m².", "No quadrupole coupling is given as a value, since the f shell isn't half full, and this calculation can't be relied on for which of its orbitals are filled.", "No hyperfine field is given, since in our tests at Eu and Gd its contact part was 3 to 8 times the whole measured field.", "The remaining notes are on the crystal's structure and ground state.", "Another structure of this formula, one built by analogy with a form of SrV₂O₆, in space group Pnma, lies 7 meV per atom below the crystal.", "Its Eu has a moment of about 6 μB, which marks it as trivalent, or nearly so. The real trivalent ion has no moment in its ground state, since its orbital moment, which is left out here, cancels its spin. r²SCAN also puts its one empty majority-spin 4f level at or just above the Fermi level, which closes any real gap or makes it far too narrow.", "r²SCAN puts europium's filled 4f states too high, which often closes a gap, and then makes its magnetic order unreliable. In that functional the crystal's electrons nearly fill whole bands, so the real one may well be a semiconductor."]}, "run_times": {"this_property": ["r²SCAN single point with electric field gradients, 2 runs (9 atoms, spin-polarised): 56 s (1,600 k-points) and 2.1 min (3,240 k-points) on 16 vCPUs (AMD EPYC)."]}}